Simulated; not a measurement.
{"formula": "Pt3P2S8", "space_group": "P-3m1", "property": "dielectric response", "method": {"name": "r²SCAN perturbation theory for the field, and r²SCAN+rVV10 finite displacements for the vibrations, at 0 K", "program": "dft", "known_error": "In our tests against measurements, in r²SCAN, electronic permittivities over 5, in transition metals' compounds, were typically 16% too high (12 crystals), and static ones under 20 in those compounds were 13% off (10, mostly measured at room temperature)."}, "notes": ["The indices and the reflectance, at normal incidence, hold well below the gap and above the vibrations, and the polarisability is by Clausius and Mossotti's relation. A single permittivity is a mean over directions, and the single index and the reflectance follow from the mean electronic permittivity. The principal indices are listed lowest first, and the birefringence is their spread.", "Tensors have x along a and y in the plane of a and b, and a Born tensor is that of the atom at its site's listed position, with a row for each direction of the field. An element's sites are numbered in the structure's order.", "The listed frequencies are harmonic, at Γ and transverse, with each degenerate set given once. Stability away from Γ wasn't calculated.", "The values leave out spin–orbit coupling.", "The remaining notes are on the crystal's structure and ground state.", "The gap in r²SCAN+rVV10 is typically 20 to 30% too narrow, by our tests.", "With spin–orbit coupling a gap in r²SCAN+rVV10 is usually too narrow, so it needn't be nearer the real one than the gap without."], "structure": {"cell": {"a": 6.949, "c": 7.352}, "sites": [["Pt", "3e", 0.5, 0, 0], ["P", "2d", "1/3", "2/3", 0.3327], ["S", "2d", "1/3", "2/3", 0.5918], ["S", "6i", 0.1815, 0.8185, 0.1795]], "relaxed_in": "r²SCAN+rVV10", "starting_structure": "a calculated one, made by putting other elements into a structure from the Materials Project or the Crystallography Open Database and relaxing it with the learned potential PET-OMat"}, "values": {"static_permittivity": 6.69, "electronic_permittivity": 6.07, "ionic_permittivity": 0.62, "refractive_index": 2.46, "principal_refractive_indices": [2.457, 2.457, 2.475], "birefringence": 0.018, "reflectance_below_the_gap": 0.178, "electronic_polarisability_Å3_per_formula_unit": 46.1, "static_permittivity_tensor": [[6.35, 0, 0], [0, 6.35, 0], [0, 0, 7.36]], "electronic_permittivity_tensor": [[6.04, 0, 0], [0, 6.04, 0], [0, 0, 6.13]], "born_charges_e": [{"site": "Pt", "mean": -0.15, "tensor": [[-0.41, 0, 0], [0, 0.1, -0.5], [0, -0.28, -0.15]]}, {"site": "P", "mean": 2.68, "tensor": [[1.46, 0, 0], [0, 1.46, 0], [0, 0, 5.11]]}, {"site": "S1", "mean": -1.12, "tensor": [[-0.36, 0, 0], [0, -0.36, 0], [0, 0, -2.64]]}, {"site": "S2", "mean": -0.44, "tensor": [[-0.19, -0.18, -0.37], [-0.18, -0.39, 0.21], [0.08, -0.04, -0.75]]}], "infrared_active_frequencies_cm-1": [73, 102, 121, 132, 242, 244, 273, 274, 316, 405, 474, 722], "permittivity_that_each_adds": [0.0, 0.01, 0.05, 0.0, 0.08, 0.06, 0.06, 0.11, 0.01, 0.0, 0.04, 0.21], "other_optical_frequencies_cm-1": [72, 99, 194, 203, 293, 301, 316, 331, 347, 407, 464, 732], "highest_polar_longitudinal_frequency_cm-1": 758}, "ground_state": {"method": "r²SCAN+rVV10", "program": "dft", "energy_above_hull_meV_per_atom": 53, "magnetic_order": "none"}, "notes_on_the_results": {"notes": ["Of the 0.62 that the ions add to the mean permittivity, 0.21 comes from the vibration at 722 cm⁻¹ (kinetic energy 59% P and 41% S), 0.11 from that at 274 cm⁻¹ (80% S and 17% Pt) and 0.08 from that at 242 cm⁻¹ (45% S, 37% P and 18% Pt). The polar vibrations' mean frequency, weighted by what each adds and taken over inverse squares, is 269 cm⁻¹. That leaves out those under 121 cm⁻¹, which together add only 0.01.", "The lowest optical vibration's kinetic energy is 80% Pt and 20% S, and the highest one's 60% P and 40% S.", "The structure's symmetry forbids piezoelectricity."]}, "run_times": {"this_property": ["r²SCAN+rVV10 finite-difference Γ-point phonons with their ground state (13 atoms, 4×4×4 k-mesh): 7 s on one H100 GPU.", "r²SCAN DFPT permittivity and Born charges with their ground state (13 atoms, 4×4×4 k-mesh, further k-points of its own for the field's response): 24 s on 4 vCPUs (AMD EPYC 9R45).", "Together these used 96 vCPU-seconds and 7 s of an H100."]}}